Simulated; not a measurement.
{"formula": "Ca3Ag2Ge2", "space_group": "Pbcm", "property": "band gap", "method": {"name": "HSE06, without phonons or spin–orbit coupling", "program": "dft", "known_error": "In our tests HSE06 closed several narrow gaps, of up to 0.3 eV, and an optical one of 0.75 eV. A zero can also be false where the real crystal has a lower symmetry."}, "structure": {"cell": {"a": 5.883, "b": 8.013, "c": 13.94}, "sites": [["Ca", "4d", 0.1527, 0.2281, 0.25], ["Ca", "8e", 0.3852, 0.588, 0.1096], ["Ag", "8e", 0.1069, 0.562, 0.5863], ["Ge", "4c", 0.2141, 0.25, 0], ["Ge", "4d", 0.3306, 0.8709, 0.25]], "relaxed_in": "r²SCAN", "starting_structure": "a calculated one from the Alexandria database"}, "values": {"band_gap_eV": 0.0}, "ground_state": {"method": "r²SCAN", "program": "dft", "energy_above_hull_meV_per_atom": 26, "band_gap_eV": 0.0, "magnetic_order": "none"}, "run_times": {"this_property": ["HSE06 single point with band energies (28 atoms, 16 k-points, bands at 10 k-points): 2.2 min on 32 vCPUs (Intel Xeon)."]}}